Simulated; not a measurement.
{"formula": "Ba2Sr2BiSbO", "space_group": "I4mm", "property": "band gap", "method": {"name": "HSE06, without phonons or spin–orbit coupling, but for the values that name the coupling", "program": "dft", "known_error": "In our tests on 56 compounds of Tl, Pb or Bi, HSE06 without spin–orbit coupling missed the measured gap by 0.5 eV on average, and was usually too wide."}, "notes": ["The change that spin–orbit coupling makes to the gap is from HSE06 made self-consistent with it.", "The gap with the coupling is the one to compare with measurement.", "In our tests on 16 gaps under 4 eV, HSE06 with the coupling was 0.2 eV narrower than measured on average, and it can be 1 eV narrower in an ionic crystal.", "Coordinates of k are in the reciprocal axes of the conventional cell.", "The remaining notes are on the crystal's structure and ground state.", "The ground state's two gaps alone don't show whether spin–orbit coupling has inverted the bands."], "caution": "Some of these results are doubtful; see the notes after them.", "structure": {"cell": {"a": 5.078, "c": 18.033}, "sites": [["Ba", "2a", 0, 0, 0], ["Ba", "2a", 0, 0, 0.3345], ["Sr", "4b", 0, 0.5, 0.1631], ["Bi", "2a", 0, 0, 0.798], ["Sb", "2a", 0, 0, 0.5322], ["O", "2a", 0, 0, 0.1591]], "relaxed_in": "r²SCAN+rVV10", "starting_structure": "a calculated one from the Open Quantum Materials Database"}, "values": {"band_gap_eV": 1.02, "gap_type": "direct", "valence_top_at": "zone-boundary point k = (0, 0, 1)", "conduction_bottom_at": "zone-boundary point k = (0, 0, 1)", "least_direct_gap_eV": 1.02, "band_gap_with_spin_orbit_eV": 0.55, "least_direct_gap_with_spin_orbit_eV": 0.55}, "ground_state": {"method": "r²SCAN+rVV10", "program": "dft", "energy_above_hull_meV_per_atom": 0, "band_gap_eV": 0.79, "band_gap_with_spin_orbit_eV": 0.37, "magnetic_order": "none"}, "notes_on_the_results": {"notes": ["In so narrow a gap the coupling may have inverted the bands, which this calculation doesn't check."]}, "run_times": {"this_property": ["HSE06 single point (7 atoms, 64 k-points): 15 s on 16 vCPUs (AMD EPYC).", "HSE06+SOC single point (7 atoms, 64 k-points): 88 s on 16 vCPUs (AMD EPYC).", "Together these used 27 vCPU-minutes."]}}